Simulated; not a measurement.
{"step": "CH3C(O)CHCHCHCH* + O* → CH2C(O)CHCHCHCH* + OH*", "face": "Pt(111)", "about": "Part of a network of reactions for the thermal atomic layer deposition of Pt on itself. The slab was cut from the crystal at rev-vdW-DF2's lattice (a = 3.954 Å), and is 6.8 Å thick, with its lowest 50% of atoms held. In rev-vdW-DF2's tests of this slab with Cl, CO and an adatom, a finer k-mesh than the energies' moved an energy of adsorption by up to 0.02 eV (1.5%), a wider cell (where the site was the same) by 0.03 eV (1.7%), and more held layers by 0.04 eV (2.7%), where the percentages are of those energies' mean size.", "method": "Plane-wave PAW DFT in our DFT code. rev-vdW-DF2 made the structures and vibrations, from starts that learned potentials proposed, and r²SCAN+rVV10, optB88-vdW and RPBE are single points on those structures. optB88-vdW is close kin to rev-vdW-DF2, so their agreement shows little, and RPBE has no dispersion, so it binds large fragments too weakly. A star marks what is adsorbed. Each fragment is alone in its cell on a clean face, where a film that grows is crowded and rough. Energies are electronic, with no zero-point energy unless they say so. The slab is Pt76, with its lowest 38 atoms held, in a cell of 1.29 nm² by 25 Å, with a dipole correction. Its k-mesh is 2×2 shifted for structures and 3×3 shifted for energies, which are extrapolated from a Gaussian smearing of 0.2 eV. Each energy had a search for lower electronic states. rev-vdW-DF2's also tested for a magnet, and the other methods have spin only where it found one. Wavenumbers are with the slab held still, so by the reduced mass the stretch of a bond to one of its atoms is too low, by up to about half where that atom is much the lighter. Reactants and products are each at their lowest found, and apart, from runs that aren't among those timed here. Atoms count as bonded within 1.22 times the sum of their covalent radii plus 0.1 Å, and hollows of different stacking aren't told apart.", "search": "The learned potential PET-MAD began 18 scans and 40 guesses with the bonds half made, and refined the lowest, which it also tried at 24 other places. Another learned potential climbed from 32 copies of the lowest tops. DFT tried 3 of the lowest paths, and a lower one may exist. Moves between sites and conformers are taken to be faster than the step. One calculator jumped between all these structures, which is the likely cause of any warning on its trajectory's energy.", "known_errors": ["Against 15 barriers of small molecules on Ru, Rh, Ir and NiAl, derived from measurements (three are those of functionals that match molecular beams, one of them RPBE), the mean absolute error was 0.41 eV (46% of the mean size) in rev-vdW-DF2, 0.50 (55%) in r²SCAN+rVV10, 0.35 (39%) in optB88-vdW and 0.16 (18%) in RPBE. On average rev-vdW-DF2 put the 7 from the gas 0.56 eV (77%) too low, the 5 splittings on the surface 0.29 eV (31%) too low and the 3 recombinations 0.28 eV (22%) too high. In rev-vdW-DF2, 29 differences between them of over 0.2 eV (0.87 on average) were 58% off, and 86% had the right sign. So rev-vdW-DF2 missed our pass mark (0.2 eV and 25%, with differences under 50% off and 85% right in sign). RPBE met it. Trends between faces are barely tested. No measured case had a halogen, a precursor or a large ligand, or was on Mo or a silicide.", "A random 162 steps were searched again on PET-MAD alone, about three times as hard and from another seed. In rev-vdW-DF2 its top was over 0.1 eV lower (about 14% of a typical barrier) in 24, and that much higher in 11. Only 10 of the lower ones were converged saddles that lead to the products, and those were at most 0.5 eV lower.", "As a test of the program alone, VASP made r²SCAN+rVV10 single points on the same structures for 1099 steps of smaller fragments without spin. Its barriers differed from our DFT code's by a mean 0.004 eV (0.6% of their mean size), and by at most 0.03."], "outcome": "The top is a saddle that was converged on DFT's forces, with a negative curvature along its mode. DFT relaxations from its two sides gave the structures before and after it. Those could stop at 0.05 eV/Å, so either may be a shelf and no true minimum.", "top_above_the_reactants_eV": {"rev-vdW-DF2": 1.08, "r²SCAN+rVV10": 1.1, "optB88-vdW": 1.17, "RPBE": 1.39, "range": "0.31 eV, 26% of their mean size (0.09 eV without RPBE)"}, "reaction_energy_eV": {"rev-vdW-DF2": -0.08, "r²SCAN+rVV10": -0.07, "optB88-vdW": -0.02, "RPBE": 0.05, "range": "0.13 eV, of values near zero (0.06 eV without RPBE)", "signs": "differ, but only by RPBE's"}, "rates": {"about": "By transition-state theory, at kT/h over the highest in free energy of the top and the two sides, with no tunnelling, diffusion or count of equivalent paths. Where two fragments meet, a constant is per site, and is to be multiplied by both coverages. The adsorbate's atoms vibrate harmonically on a rigid slab, with imaginary modes and those under 50 cm⁻¹ raised to that, which understates the entropy of what is loosely bound.", "°C": [200, 300, 400], "forward": {"rev-vdW-DF2_zero_point_change_to_the_top_eV": -0.14, "rev-vdW-DF2_prefactor_over_the_top_at_300_°C_per_s": "2.6e+11", "log10_rate_constant_per_s": {"rev-vdW-DF2": [1.3, 3.1, 4.3], "r²SCAN+rVV10": [1.2, 3.0, 4.2], "optB88-vdW": [0.4, 2.3, 3.7], "RPBE": [-1.9, 0.4, 2.1], "range": [3.2, 2.7, 2.2], "range_without_RPBE": [0.9, 0.8, 0.6]}}, "backward": {"rev-vdW-DF2_zero_point_change_to_the_top_eV": -0.13, "rev-vdW-DF2_prefactor_over_the_top_at_300_°C_per_s": "2.2e+12", "log10_rate_constant_per_s": {"rev-vdW-DF2": [1.4, 3.3, 4.7], "r²SCAN+rVV10": [1.3, 3.2, 4.6], "optB88-vdW": [1.0, 3.0, 4.4], "RPBE": [-0.4, 1.8, 3.4], "range": [1.8, 1.5, 1.3], "range_without_RPBE": [0.4, 0.3, 0.3]}}}, "in_rev-vdW-DF2": {"apart": {"CH3C(O)CHCHCHCH*": "C to 2 Pt; C to 1 Pt (×3)", "O*": "O to 3 Pt", "CH2C(O)CHCHCHCH*": "C to 2 Pt; C to 1 Pt (×4)", "OH*": "O to 2 Pt"}, "along_the_path": {"before": {"eV_against_the_top_on_the_structures_mesh": -0.86, "parting_C10–H13_Å": 1.11, "forming_H13–O15_Å": 2.44, "bonded": "C to 2 Pt; C to 1 Pt (×3); O to 1 Pt; O to 3 Pt"}, "top": {"eV_against_the_top_on_the_structures_mesh": 0.0, "parting_C10–H13_Å": 1.55, "forming_H13–O15_Å": 1.12, "bonded": "C to 2 Pt; C to 1 Pt (×3); O to 1 Pt; O to 3 Pt"}, "after": {"eV_against_the_top_on_the_structures_mesh": -0.03, "parting_C10–H13_Å": 1.89, "forming_H13–O15_Å": 1.02, "bonded": "C to 2 Pt; C to 1 Pt (×3); O to 1 Pt; O to 2 Pt"}}, "at_the_top": {"bonds_to_the_slab_Å": {"C1–Pt(s)": [1.98, 2.28], "C3–Pt(s)": [2.18], "C5–Pt(s)": [2.12], "C7–Pt(s)": [2.12], "O14–Pt(s)": [2.1], "O15–Pt(s)": [2.13, 2.13, 2.33]}, "own_bonds_Å": {"C1–C3": 1.42, "C3–C5": 1.49, "C5–C7": 1.5, "C7–C9": 1.48, "C9–C10": 1.4, "C9–O14": 1.3}, "bader_charge_e": -0.84, "bader_charges_e": {"C1": -0.15, "C3": -0.04, "C5": -0.03, "C7": -0.06, "C9": 0.7, "C10": -0.15, "O14": -1.01, "O15": -0.89}, "work_function_eV": {"clean": 5.95, "with_it": 5.07}, "d_band_centre_of_the_bonded_atoms_when_clean_eV": -2.18, "largest_move_of_a_slab_atom_Å": 0.18, "wavenumbers_cm-1": "465i 131 138 196 230 249 270 277 323 347 392 417 476 529 549 554 578 645 656 681 777 823 879 908 942 965 968 990 1044 1096 1134 1165 1207 1230 1301 1337 1363 1395 1513 2932 2963 2973 2980 3030 3126", "structure_Å": "C1 0.00 0.00 1.66; H2 -0.25 -0.93 2.18; C3 -0.62 1.19 2.12; H4 -1.41 1.07 2.88; C5 -0.05 2.57 2.00; H6 0.83 2.78 2.64; C7 -1.17 3.57 2.08; H8 -2.08 3.16 2.55; C9 -0.89 4.95 2.54; C10 -1.84 5.60 3.34; H11 -1.58 6.59 3.72; H12 -2.51 4.99 3.95; H13 -2.88 5.94 2.24; O14 0.19 5.56 2.15; O15 -3.50 6.21 1.35; Pt(s) -1.43 0.88 0.12; Pt(s) 1.28 -0.10 0.14; Pt(s) 0.85 2.66 0.08; Pt(s) -1.70 3.72 0.03; Pt(s) 0.61 5.43 0.09; Pt(s) -1.97 6.55 -0.10; Pt(s) -4.30 4.72 0.05; Pt(s) -4.66 7.70 -0.02"}}, "run_times": ["a search for a fragment's poses with the learned potential PET-MAD (90 atoms): 670 s on 16 vCPUs (AMD EPYC).", "a search for a step's saddles with the learned potential PET-MAD (91 atoms): 1,756 s on 16 vCPUs (Intel Xeon).", "rev-vdW-DF2 search for a saddle and its ends in our DFT code, with the learned potential PET-MAD choosing the steps (91 atoms): 1,064 s on 16 vCPUs (Intel Xeon).", "rev-vdW-DF2 relaxation of a slab in our DFT code (76 atoms): 85 s on 16 vCPUs (Intel Xeon).", "rev-vdW-DF2 single point on a slab in our DFT code, with a search for lower electronic states, 3 runs (76 to 91 atoms): 26 to 508 s each on 16 vCPUs (AMD EPYC).", "r²SCAN+rVV10 single point on a slab in our DFT code, with a search for lower electronic states, 2 runs (76 to 91 atoms): 201 to 915 s each on 16 vCPUs (AMD EPYC, Intel Xeon).", "optB88-vdW single point on a slab in our DFT code, with a search for lower electronic states, 2 runs (76 to 91 atoms): 78 to 106 s each on 16 vCPUs (AMD EPYC).", "RPBE single point on a slab in our DFT code, with a search for lower electronic states, 2 runs (76 to 91 atoms): 87 to 88 s each on 16 vCPUs (AMD EPYC, Intel Xeon).", "searches for saddles and their ends with a learned potential, and not DFT (91 atoms): 20 s on one shared H100.", "rev-vdW-DF2 force constants of an adsorbate by finite differences in our DFT code, 3 runs (91 atoms): 834 to 2,370 s each on 16 vCPUs (AMD EPYC, Intel Xeon)."]}